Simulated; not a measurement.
{"formula": "La6CoAu2", "space_group": "P2_1/c", "property": "Mössbauer parameters", "of": {"nucleus": "197Au"}, "method": {"name": "r²SCAN", "program": "dft", "known_error": "Those of linear gold(I) were 11 to 38% too small, and those of square-planar gold(III) up to 1.9 mm/s off, most of all where the measured one is near zero."}, "notes": ["Spin–orbit coupling is left out, which can move the gradients at and beside Au. In our tests it moved some heavy elements' by next to nothing, and Bi's in Bi₂Se₃ by over half.", "Where the asymmetry is near 1, the signs and Vzz's axis say little.", "The line was fitted to shifts from −1.47 to +2.45 mm/s, so one outside that range may be further off.", "The remaining notes are on the crystal's structure and ground state.", "r²SCAN puts the magnetic metals Cr, Fe and Co too low in energy beside many of their compounds, so one that has been made can seem unstable, most of all where that element is among its competing phases."], "structure": {"cell": {"a": 7.123, "b": 7.473, "c": 12.375, "beta": 121.28}, "sites": [["La", "4e", 0.1234, 0.0278, 0.2538], ["La", "4e", 0.2496, 0.6958, 0.0672], ["La", "4e", 0.3502, 0.1909, 0.0559], ["Co", "2a", 0, 0, 0], ["Au", "4e", 0.3127, 0.0918, 0.7683]], "relaxed_in": "r²SCAN", "starting_structure": "a calculated one from the Alexandria database"}, "values": {"sites": {"Au": {"isomer_shift_mm_per_s": null, "quadrupole_splitting_mm_per_s": 1.36, "Vzz_1e21_V_per_m2": 11.6, "asymmetry": 0.84, "Vzz_axis": "at 55° to its shortest bond (to La)"}}}, "ground_state": {"method": "r²SCAN", "program": "dft", "energy_above_hull_meV_per_atom": 32, "magnetic_order": "none"}, "notes_on_the_results": {"notes": ["The parameters are for atoms at rest. Velocities are for the γ ray of 77.3 keV. The splitting has the sign of eQVzz, for the ground level's tabulated quadrupole moment Q of +547 mb (Stone, IAEA, INDC(NDS)-0833, 2021).", "At Au the isomer shift comes out as +7.52 mm/s.", "By Löwdin's projections in the DFT code, Au's d orbitals hold 9.54 electrons, and dxy + dx²−y² − (dxz + dyz)/2 − dz² is 0.00, with z along the axis of Vzz. These counts move charge from anions to cations, so they compare only between sites with like neighbours, and to about 0.03 electron. A positive imbalance makes Vzz more positive, but uneven p orbitals, which aren't counted, often outweigh it.", "The isomer shift is against a source in Pt, from the density at the nucleus by a straight line that is fitted to the measured shifts of 12 sites. It misses those by nearly a fifth of their range, so the shift isn't given as a value."]}, "run_times": {"this_property": ["r²SCAN single point with electric field gradients (18 atoms, 336 k-points): 2.4 min on 16 vCPUs (Intel Xeon).", "r²SCAN single point with electric field gradients on a coarser k-mesh as a check (18 atoms, 168 k-points): 4.5 min on 4 vCPUs (Intel Xeon).", "r²SCAN single point (18 atoms, 168 k-points): 52 s on 16 vCPUs (AMD EPYC).", "Together these used 69 vCPU-minutes."]}}